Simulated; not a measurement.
{"formula": "H2BOF3", "space_group": "P2_1/c", "property": "effective masses", "method": {"name": "r²SCAN+rVV10 without spin–orbit coupling or phonons, as the bare bands' conductivity masses, averaged over each edge's carriers at 300 K", "program": "The DFT code and BoltzTraP2 26.3.1"}, "notes": ["A carrier's mass is the harmonic mean over directions.", "The distance to the next band is the least at one k-point, among the states within 0.1 eV of the edge.", "Values are capped at 50 mₑ. A heavier mass is only rough, and the interpolation's noise can make it far too light.", "The remaining notes are on the crystal's structure and ground state.", "In a crystal of molecules, the gap in r²SCAN+rVV10 was typically 35 to 45% narrower than by G₀W₀ in our tests."], "caution": "Some of these results are doubtful; see the notes after them.", "values": {"electron_mass_mₑ": 0.62, "electron_masses_by_direction_mₑ": {"at 13° from the normal to the bc plane": 0.6, "along b": 0.62, "at 13° from c": 0.65}, "electron_density_of_states_mass_mₑ": 0.62, "effective_density_of_conduction_states_at_300_K_per_cm3": 1.2e+19, "conduction_bottom_at": "Γ", "distance_to_the_next_conduction_band_eV": 2.18, "hole_mass_mₑ": 15, "hole_masses_by_direction_mₑ": {"along b": 8.7, "along c": 14, "normal to the bc plane": "over 50"}, "hole_density_of_states_mass_mₑ": 16, "effective_density_of_valence_states_at_300_K_per_cm3": 1.7e+21, "valence_top_at": "Γ", "distance_to_the_next_valence_band_eV": 0.0}, "structure": {"cell": {"a": 4.602, "b": 7.688, "c": 8.165, "beta": 116.65}, "sites": [["H", "4e", 0.0009, 0.1535, 0.3238], ["H", "4e", 0.3245, 0.5393, 0.2668], ["B", "4e", 0.3906, 0.7031, 0.8762], ["O", "4e", 0.199, 0.632, 0.2899], ["F", "4e", 0.2151, 0.611, 0.9454], ["F", "4e", 0.311, 0.24, 0.9905], ["F", "4e", 0.4248, 0.608, 0.7401]], "relaxed_in": "r²SCAN+rVV10", "starting_structure": "a calculated one from the Materials Project"}, "ground_state": {"method": "r²SCAN+rVV10", "program": "dft", "energy_above_hull_meV_per_atom": 0, "magnetic_order": "none"}, "notes_on_the_results": {"notes": ["Holes, whose edge lies at Γ: 8.71 mₑ along b, 13.9 along c and 130 normal to the bc plane, with a harmonic mean of 15.4. Their density-of-states mass, with all bands and valleys, is 16.3 mₑ. At the edge's own wavevector, the next band lies 0.14 eV lower. Among the states within 0.1 eV of the edge, that vertical distance falls to zero."], "on_the_method": {"known_error": "We have no test on crystals of molecules or on bands as narrow as its holes', whose masses depend strongly on the functional, and whose real carriers often hop as small polarons."}}, "run_times": {"this_property": ["r²SCAN+rVV10 single point with band energies, 5 runs (28 atoms, 45 k-points): from 6 s (bands at 70 k-points) to 19 s (bands at 320 k-points) on 16 vCPUs (AMD EPYC), summing to 62 s.", "BoltzTraP2, band interpolation and Boltzmann transport (28 atoms, 9 bands, 485 irreducible k-points): 7 s on 4 vCPUs (Intel Xeon).", "Together these used 17 vCPU-minutes."]}}